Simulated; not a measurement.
{"formula": "ZnMnIn2O6", "space_group": "R3", "property": "band gap", "method": {"name": "HSE06, without phonons or spin–orbit coupling", "program": "dft", "known_error": "In our tests on 44 magnetic insulators of 3d metals, HSE06 missed the measured gap, mostly an edge of absorption, by 0.7 eV on average, and was usually too wide."}, "notes": ["The least direct gap is taken within one spin.", "HSE06's band edges were sought on its k-mesh, at points where the ground state's bands lie at or near their edges, and where its own levels pointed to a narrower gap. So a place that symmetry doesn't fix is usually taken from those bands, and is only rough.", "Excitations within a partly filled d shell can absorb light far below this gap.", "HSE06 with spin–orbit coupling isn't set up here for magnets.", "Spin–orbit coupling, which is left out, may change this gap.", "Coordinates of k are in the reciprocal axes of the conventional cell.", "The remaining notes are on the crystal's structure and ground state.", "r²SCAN+U can choose the wrong magnetic order, or give one to a crystal that really has none."], "values": {"band_gap_eV": 3.33, "gap_type": "indirect", "valence_top_at": "near k = (0.38, 0, 0.57)", "conduction_bottom_at": "near k = (0.1, 0.32, 0.95)", "least_direct_gap_eV": 3.49, "least_direct_gap_at": "near k = (0.24, 0.18, 0.8)", "band_gap_with_spin_orbit_eV": null, "sizes_of_the_largest_moments_within_atomic_spheres_μB": {"Mn": 2.69}}, "structure": {"cell": {"a": 5.267, "c": 13.866}, "sites": [["Zn", "3a", 0, 0, 0], ["Mn", "3a", 0, 0, 0.4836], ["In", "3a", 0, 0, 0.2723], ["In", "3a", 0, 0, 0.7801], ["O", "9b", 0.0036, 0.6225, 0.2207], ["O", "9b", 0.0599, 0.3712, 0.0605]], "relaxed_in": "r²SCAN+U (U = 1.7 eV on Mn)", "starting_structure": "a calculated one from the Alexandria database"}, "ground_state": {"method": "r²SCAN+U", "program": "dft", "energy_above_hull_meV_per_atom": 50, "band_gap_eV": 2.18, "magnetic_order": "ferromagnetic"}, "notes_on_the_results": {"notes": ["Both edges belong to the majority spin."]}, "run_times": {"this_property": ["HSE06 single point with band energies (10 atoms, 4×4×4 k-mesh, bands at 4 k-points, spin-polarised): 33 s on 16 vCPUs (AMD EPYC)."]}}